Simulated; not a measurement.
{"formula": "KMgF3", "space_group": "Pm-3m", "property": "Seebeck coefficient against doping and temperature", "of": {"carriers": "holes"}, "method": {"name": "Boltzmann equation at a constant relaxation time, on HSE06's bands with spin–orbit coupling, as our own script fitted them to its levels and r²SCAN's", "program": "The DFT code and BoltzTraP2 26.3.1", "known_error": "In our only tests with gaps over 1 eV in r²SCAN, on three oxides and TiCoSb, whose gaps reach 2.2 eV, it fell short of all 14 measured coefficients, typically by a third."}, "notes": ["BoltzTraP2 interpolated the bands from 82 k-points that symmetry leaves distinct, and misses further points near the edges by about 1 meV.", "Each mass is that of one parabolic band with as many holes and the same conductivity or Seebeck coefficient.", "While one sign of carrier conducts, the coefficient depends on how the relaxation time changes with energy, and not on its length. The second set of values has scattering in proportion to the density of states, which in doped crystals missed measurements by more, nearly always falling short, and sometimes had the wrong sign.", "Doping only moves the Fermi level in the static crystal's bands, which is crude at 10²¹ per cm³. Phonon drag and polarons are left out, and whether the crystal can be so doped or so heated isn't calculated.", "The remaining notes are on the crystal's structure and ground state.", "The gap of a halide in r²SCAN is typically 25 to 35% too narrow, by our tests."], "caution": "Some of these results are doubtful; see the notes after them.", "values": {"net_doping_per_cm3": [1e+18, 1e+19, 1e+20, 1e+21], "seebeck_coefficient_microvolt_per_K": {"300 K": [802, 604, 406, 211], "600 K": [867, 669, 471, 273], "900 K": [906, 708, 510, 312]}, "seebeck_coefficient_with_scattering_by_density_of_states_microvolt_per_K": {"300 K": [760, 562, 366, 188], "600 K": [843, 645, 447, 251], "900 K": [878, 680, 481, 284]}, "conductivity_over_relaxation_time_1e18_per_ohm_m_s": {"300 K": [0.0077, 0.077, 0.77, 7.6], "600 K": [0.0071, 0.071, 0.71, 7.1], "900 K": [0.0065, 0.065, 0.65, 6.4]}, "fermi_level_below_the_valence_band_top_eV": {"300 K": [-0.17, -0.11, -0.05, 0.01], "600 K": [-0.4, -0.28, -0.16, -0.04], "900 K": [-0.65, -0.47, -0.29, -0.11]}, "conductivity_mass_in_electron_masses": {"300 K": [3.7, 3.7, 3.7, 3.7], "600 K": [4.0, 4.0, 4.0, 4.0], "900 K": [4.3, 4.3, 4.3, 4.4]}, "seebeck_mass_in_electron_masses": {"300 K": [11, 11, 11, 11], "600 K": [9.0, 9.0, 9.0, 8.8], "900 K": [8.1, 8.1, 8.1, 8.0]}, "highest_power_factor_over_relaxation_time_1e10_W_per_m_K2_s": {"300 K": 34, "600 K": 53, "900 K": 63}, "doping_at_that_power_factor_per_cm3": {"300 K": 1e+21, "600 K": 1e+21, "900 K": 1e+21}, "seebeck_coefficient_at_that_power_factor_microvolt_per_K": {"300 K": 211, "600 K": 273, "900 K": 312}, "gap_of_these_bands_eV": 9.59}, "structure": {"cell": {"a": 3.981}, "sites": [["K", "1a", 0, 0, 0], ["Mg", "1b", 0.5, 0.5, 0.5], ["F", "3c", 0, 0.5, 0.5]], "relaxed_in": "r²SCAN", "starting_structure": "a measured one from the Crystallography Open Database"}, "ground_state": {"method": "r²SCAN", "program": "dft", "energy_above_hull_meV_per_atom": 0, "magnetic_order": "none"}, "notes_on_the_results": {"notes": ["The bands are r²SCAN's, corrected by a fit to HSE06's own levels at 58 k-points. Near the edges the fit misses a point that is left out of it by about 1 meV, on average.", "The bands have a gap of 9.59 eV, against a gap of 8.29 eV in r²SCAN with spin–orbit coupling.", "Within 0.3 eV of their top, the valence bands have maxima at R (one valley, shared by 2 bands), at R (one valley, 0.04 eV lower) and at Γ (one valley, shared by 2 bands, 0.29 eV lower). Valleys with a barrier of under 15 meV between them count as one.", "The highest power factor is sought among the dopings of 10¹⁷ to 10²¹ per cm³ that give the coefficient the carriers' own sign, and leave the Fermi level within 0.5 eV of the gap. At 300, 600 and 900 K it is still rising at one of those limits."]}, "run_times": {"this_property": ["r²SCAN+SOC single point with band energies, 4 runs (5 atoms, 128 k-points): from 5 s (bands at 10 k-points) to 12 s (bands at 72 k-points) on 4 vCPUs, summing to 34 s.", "Gaussian-process model of a hybrid's correction to the bands, 3 runs: 1 to 2 s each on 4 vCPUs (AMD EPYC), summing to 5 s.", "HSE06+SOC single point with band energies, 2 runs (5 atoms, 5×5×5 k-mesh, light settings): 22 s (bands at 28 k-points) and 23 s (bands at 20 k-points) on 16 vCPUs (AMD EPYC).", "BoltzTraP2, band interpolation and Boltzmann transport (5 atoms, 7 bands, 82 irreducible k-points): 9 s on 4 vCPUs (AMD EPYC).", "BoltzTraP2, band interpolation and search for valleys (5 atoms, 7 bands, 82 irreducible k-points): 4 s on 4 vCPUs (AMD EPYC).", "Together these used 15 vCPU-minutes."]}}